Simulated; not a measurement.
{"formula": "ScIn3F6", "space_group": "I4/m", "property": "spin–orbit splittings at the band edges", "method": {"name": "r²SCAN with spin–orbit coupling", "program": "dft", "known_error": "In our tests on 11 semiconductors with no atom heavier than tellurium, r²SCAN's split-off energies were typically 5% under the measured ones (in Carrier and Wei, arXiv:cond-mat/0403409), while its gaps are usually too narrow, and its spin splittings have had only one test against measurement (Sakano et al., arXiv:1205.3005)."}, "notes": ["The bands, and so the gap, were made self-consistent with spin–orbit coupling, with no atom moved.", "The crystal has an inversion, which with time reversal keeps every level twofold, so no band's spins are split.", "Coordinates of k are in the reciprocal axes of the conventional cell.", "The remaining notes are on the crystal's structure and ground state.", "The gap of a halide in r²SCAN is typically 25 to 35% too narrow, by our tests."], "structure": {"cell": {"a": 6.32, "c": 9.239}, "sites": [["Sc", "2a", 0, 0, 0], ["In", "2b", 0, 0, 0.5], ["In", "4d", 0, 0.5, 0.25], ["F", "4e", 0, 0, 0.2183], ["F", "8h", 0.1264, 0.2941, 0]], "relaxed_in": "r²SCAN", "starting_structure": "a calculated one from the Open Quantum Materials Database"}, "values": {"r²SCAN_gap_without_the_coupling_eV": 2.16, "r²SCAN_gap_with_the_coupling_eV": 2.14, "valence_top_at": "Γ", "conduction_bottom_at": "zone-boundary point k = (0.5, 0.5, 0.5)", "valence_spin_splitting_meV": 0, "valence_spin_splitting_coefficient_α_eV_Å": 0, "conduction_spin_splitting_meV": 0, "conduction_spin_splitting_coefficient_α_eV_Å": 0}, "ground_state": {"method": "r²SCAN", "program": "dft", "energy_above_hull_meV_per_atom": 119, "magnetic_order": "none"}, "notes_on_the_results": {"notes": ["Without the coupling, neither edge is a threefold level that lies clear of the other bands, so no split-off energy is given."]}, "run_times": {"this_property": ["r²SCAN+SOC single point with band energies (10 atoms, 4×4×4 k-mesh, with a search for the band edges over many further k-points): 10 s on 16 vCPUs (AMD EPYC)."]}}